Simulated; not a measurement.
{"formula": "Cd2P2Se6", "space_group": "R-3", "property": "effective masses", "method": {"name": "r²SCAN+rVV10 without spin–orbit coupling or phonons, as the bare bands' conductivity masses, averaged over each edge's carriers at 300 K", "program": "The DFT code and BoltzTraP2 26.3.1", "known_error": "In our tests against HSE06 with spin–orbit coupling, r²SCAN's mean masses were 8% off for the electrons of 12 semiconductors and 13% off for the holes of nine, which were mostly too light."}, "notes": ["A carrier's mass is the harmonic mean over directions.", "The distance to the next band is the least at one k-point, among the states within 0.1 eV of the edge.", "Values are capped at 50 mₑ. A heavier mass is only rough, and the interpolation's noise can make it far too light.", "Coordinates of k are in the reciprocal axes of the conventional cell.", "The remaining notes are on the crystal's structure and ground state.", "The gap in r²SCAN+rVV10 is typically 20 to 30% too narrow, by our tests."], "structure": {"cell": {"a": 6.519, "c": 20.222}, "sites": [["Cd", "6c", 0, 0, 0.1721], ["P", "6c", 0, 0, 0.4441], ["Se", "18f", 0.013, 0.3281, 0.5875]], "relaxed_in": "r²SCAN+rVV10", "starting_structure": "a calculated one from the Materials Project"}, "values": {"electron_mass_mₑ": 0.22, "electron_masses_by_direction_mₑ": {"in the ab plane": 0.16, "along c": 0.9}, "electron_density_of_states_mass_mₑ": 0.28, "effective_density_of_conduction_states_at_300_K_per_cm3": 3.7e+18, "conduction_bottom_at": "Γ", "distance_to_the_next_conduction_band_eV": 0.8, "hole_mass_mₑ": 0.92, "hole_masses_by_direction_mₑ": {"in the ab plane": 0.62, "along c": "over 50"}, "hole_density_of_states_mass_mₑ": 3.9, "effective_density_of_valence_states_at_300_K_per_cm3": 1.9e+20, "valence_top_at": "near k = (0.33, 0.33, 0.02)", "distance_to_the_next_valence_band_eV": 0.25}, "ground_state": {"method": "r²SCAN+rVV10", "program": "dft", "energy_above_hull_meV_per_atom": 0, "magnetic_order": "none"}, "notes_on_the_results": {"notes": ["Holes, whose edge lies at a point near k = (0.33, 0.33, 0.02): 0.62 mₑ in the ab plane and 110 along c, with a harmonic mean of 0.92. Their density-of-states mass, with all bands and valleys, is 3.86 mₑ. At the edge's own wavevector, the next band lies 0.59 eV lower. Among the states within 0.1 eV of the edge, that vertical distance falls to about 0.25 eV."]}, "run_times": {"this_property": ["r²SCAN+rVV10 single point with band energies, 2 runs (10 atoms, 50 k-points): 7 s (bands at 1 k-point) and 8 s (bands at 43 k-points) on 4 vCPUs (AMD EPYC).", "r²SCAN+rVV10 single point with band energies, 5 runs (10 atoms, 50 k-points): from 12 s (bands at 320 k-points) to 18 s (bands at 285 k-points) on 16 vCPUs (AMD EPYC), summing to 71 s.", "BoltzTraP2, band interpolation and Boltzmann transport (10 atoms, 3 bands, 664 irreducible k-points): 27 s on 4 vCPUs (AMD EPYC).", "Together these used 22 vCPU-minutes."]}}